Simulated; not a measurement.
{"material": "amorphous Ge₁₃Te₆₀Se₂₇", "family": "selector and phase-change alloys", "design": {"base": "Te", "second": "Ge", "second_percent": 13, "third": "Se", "third_percent": 27, "fourth": null, "fourth_percent": 0}, "nominal_atomic_percent": {"Ge": 13.0, "Se": 27.0, "Te": 60.0}, "method": "One cell of this glass, which learned potentials quenched from the melt and DFT then relaxed. One cell's values scatter about the glass's. The melts were cooled under a load, which was chosen to bring six trial glasses near their measured densities. So fast a quench leaves more disorder than a real glass has, and the composition may really crystallise or unmix. VASP then calculated the cells in r²SCAN+rVV10 at one k-point, without spin. A cell counts as relaxed if no force is over 0.15 eV/Å. A learned potential proposes how the ions follow a strain or a field, and directions in which it slides are pinned. That can leave one cell's modulus a fifth too high. The moduli are Voigt's averages, an upper bound. Neighbours are counted within 0.4 Å of the sum of their covalent radii but not across four-membered rings, and their means are over the atoms. The mean bond length averages each kind of bond's median. The formation energy is from the elements' crystals and molecules, whose runs had their own cutoff and k-meshes, with no correction. The electrons' responses are plain r²SCAN's. The spectrum is of independent electrons on a finer mesh, with the empty bands raised by HSE06's shift. Tauc's line is fitted where α is 100,000 to 400,000 per cm. The index is at 1550 nm, from that spectrum alone. The index leaves out the defects' absorption, below the Tauc gap or under 0.25 eV in r²SCAN. A nearly gapless cell's index can be a fifth from the others'.", "check_against_measurements": {"summary": "Against measurements on chalcogenide films and glasses, this method's mean error, and its root-mean-square error in a change, were: density 3% low and 4% (32 cases, and 1 with no value); Young's modulus 14% low and 20% (32 cases); index 7% high and 11% (18 cases); dielectric constant κ 4% high and 24% (8 cases, and 2 with no value); Tauc gap 22% low and 29% (27 cases). Over amorphous materials of all sorts, they were 1% high and 2% for 50 bond lengths, and 1% high and 13% for 53 coordination numbers. Between like materials the Tauc gap did no better than predicting no change. There were too few cases to judge dielectric constant κ. No formation energy or thermal conductivity was compared.", "properties": {"density": {"bar": "met", "least_change_taken_as_resolved": "10%"}, "Young's modulus": {"bar": "missed, with an error in a change of 20%, against a bar of 13% and 44% for predicting no change", "least_change_taken_as_resolved": "22%"}, "refractive index": {"bar": "missed, with an error in a change of 11%, against a bar of 3.5% and 22% for predicting no change", "least_change_taken_as_resolved": "13%"}, "mean bond length": {"bar": "missed, with an error in a change of 2.7% among films, against a bar of 2% and 22% for predicting no change", "least_change_taken_as_resolved": "4%"}, "mean coordination number": {"bar": "missed, with an error in a change of 13% (15% among films), against a bar of 10% and 69% for predicting no change", "least_change_taken_as_resolved": "17%"}}, "failed": {"Tauc gap, between like materials": "an error in a change of 29%, against a bar of 9% and 24% for predicting no change"}}, "atoms_in_the_cell": {"Ge": 13, "Se": 27, "Te": 60}, "density_g_per_cm3": 5.268, "youngs_modulus_gpa": 21.266, "mean_coordination": 2.42, "mean_bond_length_angstrom": 2.643, "formation_energy_ev_per_atom": 0.011, "bulk_modulus_gpa": 15.137, "shear_modulus_gpa": 8.4, "failures": [], "structure_from_the_learned_potential": {"cubic_cell_side_angstrom": 14.92, "positions_angstrom": {"Ge": [[10.632, 6.675, 3.864], [7.973, 7.192, 12.362], [4.732, 0.064, 6.823], [12.911, 1.434, 2.348], [3.501, 14.434, 14.084], [10.916, 4.413, 2.027], [3.963, 5.088, 4.139], [1.444, 3.403, 2.138], [12.206, 12.511, 1.671], [2.311, 3.115, 13.678], [4.275, 1.543, 3.331], [11.573, 0.62, 9.023], [13.175, 8.95, 1.536]], "Se": [[4.701, 5.405, 6.372], [8.89, 5.271, 2.978], [10.188, 7.539, 5.936], [10.779, 2.116, 1.444], [9.102, 5.294, 11.448], [13.058, 9.155, 14.069], [1.665, 4.345, 4.295], [9.194, 9.144, 11.797], [5.361, 3.615, 2.879], [2.635, 4.149, 11.609], [13.702, 10.946, 2.693], [4.118, 6.99, 2.71], [13.053, 1.363, 4.686], [2.284, 1.188, 2.05], [13.633, 1.277, 7.99], [9.747, 12.062, 8.354], [2.315, 4.808, 0.452], [5.382, 13.227, 13.156], [14.128, 3.252, 1.325], [1.783, 14.635, 12.36], [3.452, 1.583, 5.548], [10.906, 8.131, 1.916], [12.378, 5.076, 3.782], [13.543, 14.435, 1.105], [3.392, 10.693, 14.751], [10.278, 2.572, 9.492], [5.593, 14.642, 2.624]], "Te": [[7.561, 10.679, 13.051], [2.833, 12.561, 4.214], [4.143, 1.454, 8.989], [6.114, 11.067, 1.967], [7.767, 4.063, 14.193], [12.522, 10.117, 10.728], [13.054, 4.826, 11.116], [0.23, 7.364, 1.953], [7.797, 13.684, 10.055], [1.737, 10.364, 12.73], [5.472, 7.199, 11.411], [3.315, 9.051, 4.067], [13.54, 7.314, 7.539], [10.65, 4.194, 7.535], [8.691, 14.431, 14.879], [1.653, 14.243, 8.58], [13.801, 12.187, 5.993], [8.056, 10.75, 5.79], [10.529, 2.008, 5.531], [12.016, 14.561, 11.379], [0.267, 7.697, 9.797], [14.394, 6.721, 13.985], [0.573, 14.029, 4.796], [0.73, 8.373, 4.637], [11.292, 10.006, 8.276], [0.395, 1.36, 13.823], [0.201, 1.265, 10.081], [4.763, 7.511, 14.171], [5.539, 9.824, 7.912], [0.417, 10.665, 7.658], [7.893, 0.904, 2.273], [3.746, 12.533, 6.895], [6.593, 2.912, 9.2], [4.61, 1.968, 14.327], [11.361, 5.797, 14.738], [8.652, 11.225, 0.721], [2.278, 12.739, 0.845], [14.445, 11.986, 9.95], [9.65, 12.965, 11.992], [10.55, 14.197, 7.006], [11.624, 11.619, 14.23], [11.784, 3.512, 13.074], [3.805, 10.215, 10.274], [10.878, 6.356, 9.869], [3.647, 13.014, 10.281], [7.492, 7.048, 0.022], [7.184, 7.637, 8.578], [10.217, 12.949, 3.312], [1.81, 4.433, 7.934], [7.456, 2.431, 6.506], [5.342, 4.113, 12.437], [2.507, 7.063, 8.331], [7.203, 6.375, 6.1], [6.83, 9.161, 3.848], [13.903, 4.555, 7.453], [6.216, 0.377, 11.772], [8.606, 1.625, 12.925], [10.579, 10.51, 4.715], [7.225, 14.619, 6.375], [1.903, 7.584, 12.642]]}}, "structure_relaxed_by_dft": {"cubic_cell_side_angstrom": 15.012, "positions_angstrom": {"Ge": [[10.736, 6.564, 3.925], [7.909, 7.112, 12.742], [4.799, 0.014, 6.811], [13.043, 1.358, 2.378], [3.753, 14.534, 13.823], [11.085, 4.298, 2.042], [3.876, 5.135, 4.182], [1.426, 3.371, 2.13], [12.384, 12.515, 1.757], [2.326, 3.054, 13.795], [4.274, 1.604, 3.383], [11.53, 0.803, 9.07], [13.281, 8.917, 1.648]], "Se": [[4.585, 5.478, 6.401], [9.038, 5.133, 2.955], [10.173, 7.286, 6.042], [10.911, 1.978, 1.451], [9.089, 5.146, 12.077], [13.179, 9.073, 14.257], [1.598, 4.324, 4.302], [9.188, 8.979, 12.081], [5.313, 3.698, 2.901], [2.672, 4.04, 11.688], [13.746, 10.898, 2.894], [4.042, 7.091, 2.789], [13.098, 1.56, 4.719], [2.296, 1.171, 2.092], [13.549, 1.557, 8.026], [9.983, 12.175, 8.328], [2.266, 4.796, 0.419], [5.672, 13.477, 12.887], [14.256, 3.08, 1.206], [2.017, 14.845, 12.177], [3.511, 1.64, 5.635], [11.017, 8.063, 2.013], [12.487, 4.936, 3.858], [13.904, 14.364, 1.479], [3.502, 10.896, 14.499], [9.988, 2.548, 9.578], [5.651, 14.777, 2.826]], "Te": [[7.72, 10.773, 13.163], [2.531, 12.909, 4.302], [4.055, 1.233, 9.041], [6.253, 11.254, 1.995], [7.781, 3.953, 14.31], [12.62, 10.316, 10.858], [13.004, 4.593, 11.131], [0.267, 7.356, 2.11], [8.189, 13.534, 9.876], [1.673, 10.55, 12.663], [5.427, 7.021, 11.637], [3.417, 9.056, 4.292], [13.416, 7.607, 7.395], [10.405, 4.497, 7.951], [8.616, 14.547, 14.932], [1.675, 14.306, 8.54], [13.686, 12.8, 5.848], [8.211, 10.768, 5.826], [10.588, 2.121, 5.507], [12.112, 14.739, 11.379], [0.093, 8.013, 9.641], [14.388, 6.706, 14.117], [0.725, 14.619, 5.355], [0.762, 8.344, 4.73], [10.947, 9.845, 8.739], [0.526, 1.173, 13.811], [0.302, 1.443, 9.836], [4.444, 7.586, 14.213], [6.427, 9.893, 8.64], [15.0, 10.902, 7.344], [7.954, 0.838, 2.327], [3.815, 12.547, 6.905], [6.458, 2.979, 9.165], [4.635, 1.924, 14.487], [11.525, 5.668, 14.841], [8.795, 11.395, 0.754], [2.687, 12.999, 0.659], [14.347, 12.213, 9.734], [9.818, 13.044, 12.072], [10.622, 14.661, 6.828], [11.822, 11.76, 14.396], [11.901, 3.303, 13.265], [4.035, 10.006, 10.249], [10.931, 6.248, 10.168], [4.145, 12.719, 9.949], [7.227, 7.025, 0.209], [7.343, 7.307, 8.565], [10.286, 12.979, 3.311], [1.678, 4.716, 7.663], [7.405, 2.506, 6.532], [5.267, 4.126, 12.509], [2.384, 7.307, 8.298], [7.139, 6.372, 5.959], [6.9, 9.304, 3.85], [13.836, 4.889, 7.551], [6.424, 0.55, 11.436], [8.729, 1.598, 12.905], [10.791, 10.687, 4.817], [7.365, 14.766, 6.538], [1.775, 7.771, 12.636]]}}, "run_times": ["melt and quench on a learned NEP in LAMMPS, and an anneal on PET-MAD-S 1.6, 6 runs (100 atoms): 1,066 to 1,395 s each on 4 vCPUs (AMD EPYC).", "r²SCAN+rVV10 relaxation in VASP, 6 runs (100 atoms): 949 to 2,752 s each on 16 vCPUs (AMD EPYC).", "r²SCAN response to a field in VASP, with no result, 3 runs: 168 to 14,733 s each on 16 vCPUs (AMD EPYC).", "r²SCAN+rVV10 elastic constants in VASP, 6 runs (100 atoms): 1,258 to 3,462 s each on 16 vCPUs (AMD EPYC, Intel Xeon).", "HSE06 levels in VASP, 4 runs (100 atoms): 191 to 367 s each on 16 vCPUs (AMD EPYC).", "r²SCAN optical spectrum in VASP, 4 runs (100 atoms): 757 to 1,449 s each on 16 vCPUs (AMD EPYC).", "r²SCAN response to a field in VASP (100 atoms): 5,063 s on 16 vCPUs (AMD EPYC).", "r²SCAN+rVV10 force constants in VASP (100 atoms): 632 s on 16 vCPUs (AMD EPYC)."]}